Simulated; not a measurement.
{"formula": "Ca2Cu[B(OH)4]2(OH)4", "space_group": "P-1", "property": "electric field gradients and quadrupole couplings", "method": {"name": "r²SCAN+U (U = 3 eV on Cu)", "program": "dft", "known_error": "In our tests on 74 crystals, none a known magnet or with a U, 83 quadrupole couplings lay typically 10% from the measured ones, but small ones can be far off, and in four salts with nearly degenerate d orbitals Fe's Mössbauer splittings were mostly 1.6 to 3 times too large."}, "notes": ["The gradients are for atoms at rest. Vzz is the tensor's principal value of largest size. A coupling is the size of eQVzz/h, for the isotope's tabulated quadrupole moment Q (Stone, IAEA, INDC(NDS)-0833, 2021). A site's number counts its element's sites in the structure's order.", "The gradients are those of the magnetic state, whose order, uneven filling of the orbitals or slight distortion can give a site a gradient or an asymmetry that the structure's symmetry forbids. Where it makes a site's atoms differ, the largest is given. An NQR line leaves out the hyperfine field of that order, which would split it.", "Our tests had no ²H. Where water or a CH₃, NH₃ or NH₄ group turns, a measured coupling is an average, and can be far smaller.", "The remaining notes are on the crystal's structure and ground state.", "A real form can lie above another if it is made at high pressure or temperature. DFT can also misrank two forms, as r²SCAN puts rutile above anatase, and hcp Co above bcc.", "In our tests on ten oxides and oxychlorides of divalent Cu, the gap in r²SCAN with a U missed measured ones by 0.4 eV on average, and was from 1.0 too narrow to 0.4 too wide.", "r²SCAN+U can choose the wrong magnetic order, or give one to a crystal that really has none."], "caution": "Some of these results are doubtful; see the notes after them.", "values": {"sites": {"Ca": {"Vzz_1e21_V_per_m2": -0.94, "asymmetry": 0.89, "isotope": "43Ca", "quadrupole_coupling_size_MHz": 0.928, "highest_NQR_line_MHz": 0.182}, "Cu": {"Vzz_1e21_V_per_m2": -7.02, "asymmetry": 0.12, "Vzz_axis": "at 88° to its shortest bond (to O)", "isotope": "63Cu", "quadrupole_coupling_size_MHz": 37.3, "highest_NQR_line_MHz": 18.7}, "H1": {"Vzz_1e21_V_per_m2": 3.34, "asymmetry": 0.09, "isotope": "2H", "quadrupole_coupling_size_MHz": 0.231, "highest_NQR_line_MHz": 0.178}, "H2": {"Vzz_1e21_V_per_m2": 3.17, "asymmetry": 0.1, "isotope": "2H", "quadrupole_coupling_size_MHz": 0.219, "highest_NQR_line_MHz": 0.17}, "H3": {"Vzz_1e21_V_per_m2": 3.57, "asymmetry": 0.09, "isotope": "2H", "quadrupole_coupling_size_MHz": 0.247, "highest_NQR_line_MHz": 0.191}, "H4": {"Vzz_1e21_V_per_m2": 4.31, "asymmetry": 0.04, "isotope": "2H", "quadrupole_coupling_size_MHz": 0.298, "highest_NQR_line_MHz": 0.226}, "H5": {"Vzz_1e21_V_per_m2": 4.37, "asymmetry": 0.03, "isotope": "2H", "quadrupole_coupling_size_MHz": 0.302, "highest_NQR_line_MHz": 0.229}, "H6": {"Vzz_1e21_V_per_m2": 4.35, "asymmetry": 0.06, "isotope": "2H", "quadrupole_coupling_size_MHz": 0.301, "highest_NQR_line_MHz": 0.23}, "B": {"Vzz_1e21_V_per_m2": -0.121, "asymmetry": 0.91, "isotope": "11B", "quadrupole_coupling_size_MHz": 0.119, "highest_NQR_line_MHz": 0.067}, "O1": {"Vzz_1e21_V_per_m2": 11.0, "asymmetry": 0.73, "isotope": "17O", "quadrupole_coupling_size_MHz": 6.83, "highest_NQR_line_MHz": 1.89}, "O2": {"Vzz_1e21_V_per_m2": 10.5, "asymmetry": 0.79, "isotope": "17O", "quadrupole_coupling_size_MHz": 6.48, "highest_NQR_line_MHz": 1.77}, "O3": {"Vzz_1e21_V_per_m2": 12.1, "asymmetry": 0.57, "isotope": "17O", "quadrupole_coupling_size_MHz": 7.52, "highest_NQR_line_MHz": 2.14}, "O4": {"Vzz_1e21_V_per_m2": 11.4, "asymmetry": 0.56, "isotope": "17O", "quadrupole_coupling_size_MHz": 7.05, "highest_NQR_line_MHz": 2.01}, "O5": {"Vzz_1e21_V_per_m2": 11.3, "asymmetry": 0.79, "isotope": "17O", "quadrupole_coupling_size_MHz": 6.97, "highest_NQR_line_MHz": 1.91}, "O6": {"Vzz_1e21_V_per_m2": 13.5, "asymmetry": 0.72, "isotope": "17O", "quadrupole_coupling_size_MHz": 8.35, "highest_NQR_line_MHz": 2.31}}}, "structure": {"cell": {"a": 5.665, "b": 5.699, "c": 8.019, "alpha": 83.32, "beta": 70.83, "gamma": 89.15}, "sites": [["Ca", "2i", 0.2235, 0.4957, 0.762], ["Cu", "1a", 0, 0, 0], ["H", "2i", 0.0481, 0.0449, 0.6284], ["H", "2i", 0.2036, 0.2277, 0.1752], ["H", "2i", 0.1926, 0.6354, 0.3796], ["H", "2i", 0.3024, 0.7091, 0.0417], ["H", "2i", 0.4397, 0.0601, 0.898], ["H", "2i", 0.4819, -0.0041, 0.3835], ["B", "2i", 0.2497, 0.2822, 0.4096], ["O", "2i", 0.1032, 0.2114, 0.5971], ["O", "2i", 0.095, 0.243, 0.2977], ["O", "2i", 0.1456, 0.6929, 0.0205], ["O", "2i", 0.316, 0.1737, 0.947], ["O", "2i", 0.3241, 0.5322, 0.396], ["O", "2i", 0.4896, 0.1638, 0.3495]], "relaxed_in": "r²SCAN+U (U = 3 eV on Cu)", "starting_structure": "a measured one from the Crystallography Open Database"}, "ground_state": {"method": "r²SCAN+U", "program": "dft", "energy_above_hull_meV_per_atom": 7, "magnetic_order": "antiferromagnetic"}, "notes_on_the_results": {"notes": ["By Löwdin's projections, Cu's d orbitals hold 9.29 electrons, and dxy + dx²−y² − (dxz + dyz)/2 − dz² is −0.61, with z along the axis of Vzz. These counts move charge from anions to cations, so they compare only between sites with like neighbours, and to about 0.03 electron. A positive imbalance makes Vzz more positive, but uneven p orbitals, which aren't counted, often outweigh it.", "Where the asymmetry is near 1, Vzz's sign and axis say little.", "The remaining notes are on the crystal's structure and ground state.", "The crystal lies 7 meV per atom above another structure of this formula, a measured one (COD 1565024) in space group P-1 too but with its atoms arranged differently.", "The electrons with a U may settle in several states, and this is the lowest that a search found in this cell."]}, "run_times": {"this_property": ["r²SCAN+U single point with electric field gradients (58 atoms, 96 k-points, spin-polarised): 72 s on 16 vCPUs (AMD EPYC).", "r²SCAN+U single point (58 atoms, 96 k-points, spin-polarised): 83 s on 16 vCPUs (AMD EPYC).", "Together these used 41 vCPU-minutes."]}}